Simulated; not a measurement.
{"formula": "Ba3Pd7B2", "space_group": "R-3m", "property": "relaxed structure and formation energy", "method": {"name": "r²SCAN", "program": "dft", "known_error": "On alloys and other crystals with few anions or none in our tests, it missed measured formation enthalpies by 0.05 eV per atom and volumes by 1.5% on average. Its competing phases and elements may have used any of our builds. Put on one zero, their energies agreed within 0.13 meV per atom in nine of ten, but about one magnetic run in fifty ended in another state."}, "notes": ["A learned potential took the relaxation's first steps, and DFT finished it. No distortion of lower symmetry was looked for, except any that an order of spins or orbitals brings, so the crystal may be unstable against one.", "The hull is built from a list of measured and predicted phases of these elements, in the same method. Most of those were relaxed by a learned potential and then loosely by DFT, which in a few left the potential's cell as it was.", "In our tests the cohesive energies of 22 transition metals missed by 0.4 eV per atom on average, and a compound carries its elements' errors in proportion.", "The states at the Fermi level are averaged over about 0.1 eV.", "A label such as Ba1 counts that element's sites, in the structure's order.", "Our list of phases has no other structure of this formula, so none was compared."], "structure": {"cell": {"a": 5.705, "c": 23.929}, "sites": [["Ba", "3a", 0, 0, 0], ["Ba", "6c", 0, 0, 0.1433], ["Pd", "3b", 0, 0, 0.5], ["Pd", "18h", 0.1652, 0.8348, 0.3945], ["B", "6c", 0, 0, 0.331]], "relaxed_in": "r²SCAN", "before_relaxation": {"source": "a calculated one, made by putting other elements into a structure from the Materials Project or the Crystallography Open Database and relaxing it with the learned potential PET-OMat", "space_group": "R-3m", "cell": {"a": 5.768, "c": 24.039}, "sites": [["Ba", "3a", 0, 0, 0], ["Ba", "6c", 0, 0, 0.1447], ["Pd", "3b", 0, 0, 0.5], ["Pd", "18h", 0.1642, 0.8358, 0.3941], ["B", "6c", 0, 0, 0.3306]]}}, "values": {"formation_energy_eV_per_atom": -0.539, "energy_above_hull_meV_per_atom": 47, "cohesive_energy_eV_per_atom": 4.47, "band_gap_eV": 0.0, "states_at_fermi_level_per_eV_per_atom": 0.26, "unenhanced_sommerfeld_coefficient_mJ_per_K2_per_mol_of_atoms": 0.62, "density_g_per_cm3": 8.7, "volume_Å3_per_atom": 18.74, "magnetic_order": "none", "dimensions_of_bonding": 3, "is_polar": false, "nearest_neighbours_Å": {"Pd–B": 2.18, "Pd–Pd": 2.83, "Ba–Pd": 3.21}, "neighbours": {"Ba1": "12 Pd at 3.21 Å, 6 B at 3.29 Å and 2 Ba at 3.43 Å", "Ba2": "12 Pd (3 at 3.34, 6 at 3.46 and 3 at 3.50 Å) and 4 Ba (1 at 3.43 and 3 at 3.48 Å)", "Pd1": "6 Pd at 3.01 Å and 6 Ba at 3.34 Å [icosahedron]", "Pd2": "2 B at 2.18 and 2.23 Å (97° apart), 6 Pd at 2.83 to 3.01 Å and 5 Ba (2 at 3.21, 2 at 3.46 and 1 at 3.50 Å)", "B": "6 Pd (3 at 2.18 and 3 at 2.23 Å) and 3 Ba at 3.29 Å"}, "lowest_mixture_of_other_formulas": [{"formula": "BaPd2", "space_group": "Fd-3m", "share_of_atoms": 0.518, "formation_energy_eV_per_atom": -0.648, "structure_is_from": "the Materials Project"}, {"formula": "BaPd4B", "space_group": "Pnma", "share_of_atoms": 0.357, "formation_energy_eV_per_atom": -0.524, "structure_is_from": "the Materials Project"}, {"formula": "BaB6", "space_group": "Pm-3m", "share_of_atoms": 0.125, "formation_energy_eV_per_atom": -0.503, "structure_is_from": "the Materials Project"}], "energy_above_that_mixture_meV_per_atom": 47}, "notes_on_the_results": {"notes": ["The formation energy is relative to bcc Ba, fcc Pd (ferromagnetic in r²SCAN, unlike the real metal; the moments lower that metal by about 10 meV per Pd atom) and α-rhombohedral B.", "No lower state came from starting with parallel spins.", "Its electrons could fill whole bands, but these overlap the next by at least 0.74 eV."]}, "run_times": {"relaxation_and_ground_state": ["The learned potential PET-MAD, first guess at the structure, which DFT may not use (12 atoms): 11 s on 4 vCPUs (AMD EPYC).", "r²SCAN single point, 5 runs (12 atoms): from 8 s (49 k-points, spin-polarised) to 30 s (500 k-points) on 4 vCPUs (AMD EPYC), summing to 80 s.", "r²SCAN relaxation (12 atoms, 196 k-points, 5 steps): 15 s on 4 vCPUs (Intel Xeon 6975P-C).", "r²SCAN single point with band energies (12 atoms, 196 k-points, bands at 151 k-points): 73 s on 4 vCPUs (Intel Xeon Platinum 8375C).", "Together these used 12 vCPU-minutes."]}}